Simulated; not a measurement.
{"formula": "Hf2S", "space_group": "P-3m1", "property": "relaxed structure and formation energy", "method": {"name": "r²SCAN", "program": "dft", "known_error": "On compounds other than oxides and halides in our tests, it missed measured formation enthalpies by 0.06 eV per atom and volumes by 1.6% on average. Its competing phases and elements may have used any of our builds. Put on one zero, their energies agreed within 0.13 meV per atom in nine of ten, but about one magnetic run in fifty ended in another state."}, "notes": ["A learned potential took the relaxation's first steps, and DFT finished it. No distortion of lower symmetry was looked for, except any that an order of spins or orbitals brings, so the crystal may be unstable against one.", "The values with spin–orbit coupling rest on a further run, with no atom moved. All the others leave it out.", "The hull is built from a list of measured and predicted phases of these elements, in the same method. Most of those were relaxed by a learned potential and then loosely by DFT, which in a few left the potential's cell as it was.", "In our tests the cohesive energies of 22 transition metals missed by 0.4 eV per atom on average, and a compound carries its elements' errors in proportion.", "The states at the Fermi level are averaged over about 0.1 eV.", "The formation energy is relative to hcp Hf and orthorhombic S₈."], "values": {"formation_energy_eV_per_atom": -1.14, "energy_above_hull_meV_per_atom": 30, "cohesive_energy_eV_per_atom": 6.37, "band_gap_eV": 0.0, "states_at_fermi_level_per_eV_per_atom": 0.24, "unenhanced_sommerfeld_coefficient_mJ_per_K2_per_mol_of_atoms": 0.57, "density_g_per_cm3": 11.15, "volume_Å3_per_atom": 19.31, "magnetic_order": "none", "formation_energy_with_spin_orbit_eV_per_atom": -1.14, "band_gap_with_spin_orbit_eV": 0.0, "states_at_fermi_level_with_spin_orbit_per_eV_per_atom": 0.25, "dimensions_of_bonding": 3, "is_polar": false, "nearest_neighbours_Å": {"Hf–S": 2.59}, "neighbours": {"Hf": "3 S at 2.59 Å and 9 Hf (3 at 3.07 and 6 at 3.43 Å)", "S": "6 Hf at 2.59 Å [SHf₆ octahedron, angles 83 to 97°]"}, "lowest_mixture_of_other_formulas": [{"formula": "HfS", "space_group": "P-6m2", "share_of_atoms": 0.667, "formation_energy_eV_per_atom": -1.689, "structure_is_from": "the Materials Project"}, {"formula": "Hf", "share_of_atoms": 0.333}], "energy_above_that_mixture_meV_per_atom": -14}, "measured": ["Measured on Hf2S (P63/mmc): density 11 g/cm³ (x-ray)."], "structure": {"cell": {"a": 3.429, "c": 5.688}, "sites": [["Hf", "2d", "1/3", "2/3", 0.294], ["S", "1a", 0, 0, 0]], "relaxed_in": "r²SCAN", "before_relaxation": {"source": "a calculated one from the Alexandria database", "space_group": "P-3m1", "cell": {"a": 3.445, "c": 5.672}, "sites": [["Hf", "2d", "1/3", "2/3", 0.2917], ["S", "1a", 0, 0, 0]]}}, "notes_on_the_results": {"notes": ["Through its 3 S, Hf shares edges with 3 Hf, and corners with 9 Hf (Hf–S–Hf 83 to 180°).", "The crystal lies 30 meV per atom above another structure of this formula, one from the Materials Project in space group P6_3/mmc. That structure has a formation energy of −1.170 eV per atom and 19.4 Å³ per atom, and is listed with 6 atoms in its primitive cell. On its own mesh of k-points, that structure's gap is zero in r²SCAN. The Materials Project or the COD lists a sample in that space group.", "No lower state came from starting with parallel spins.", "Its electrons could fill whole bands, but these overlap the next by at least 0.97 eV."]}, "run_times": {"relaxation_and_ground_state": ["The learned potential PET-MAD, first guess at the structure, which DFT may not use (3 atoms): 13 s on 4 vCPUs (AMD EPYC).", "r²SCAN single point, 4 runs (3 atoms): from 5 s (600 k-points, light settings) to 7 s (600 k-points, spin-polarised, light settings) on 4 vCPUs (AMD EPYC), summing to 24 s.", "r²SCAN relaxation (3 atoms, 847 k-points, 6 steps): 11 s on 4 vCPUs (AMD EPYC).", "r²SCAN relaxation (3 atoms, 4,356 k-points, 5 steps): 11 s on 16 vCPUs (AMD EPYC).", "r²SCAN single point with band energies (3 atoms, 972 k-points, bands at 433 k-points): 15 s on 4 vCPUs (AMD EPYC).", "r²SCAN single point with density of states (3 atoms, 2,890 k-points): 18 s on 4 vCPUs (AMD EPYC).", "r²SCAN+SOC single point with density of states (3 atoms, 2,890 k-points): 14 s on 16 vCPUs (AMD EPYC).", "Together these used 12 vCPU-minutes."]}}